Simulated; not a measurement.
{"formula": "Sr3Co3O8", "space_group": "Cm", "property": "band gap", "method": {"name": "HSE06, without phonons or spin–orbit coupling", "program": "dft", "known_error": "In our tests on 44 magnetic insulators of 3d metals, HSE06 missed the measured gap, mostly an edge of absorption, by 0.7 eV on average, and was usually too wide."}, "notes": ["The least direct gap is taken within one spin.", "HSE06's band edges were sought on its k-mesh, at points where the ground state's bands lie at or near their edges, and where its own levels pointed to a narrower gap. So a place that symmetry doesn't fix is usually taken from those bands, and is only rough.", "HSE06 can hold up moments and open a false gap in a compound that is really a metal, as many with one d electron or a mixed valence are.", "Coordinates of k are in the reciprocal axes of the conventional cell.", "The remaining notes are on the crystal's structure and ground state.", "r²SCAN+U can choose the wrong magnetic order, or give one to a crystal that really has none.", "With a U, an order of the d orbitals can distort a crystal far more than it really does."], "caution": "The crystal's structure or ground state is in some doubt; see the notes after the results.", "structure": {"cell": {"a": 7.846, "b": 7.851, "c": 11.925, "beta": 108.37}, "sites": [["Sr", "4b", 0, 0.2439, 0], ["Sr", "4b", 0.1616, 0.249, 0.3283], ["Sr", "4b", 0.3282, 0.2548, 0.6584], ["Co", "2a", 0.1545, 0, 0.8259], ["Co", "2a", 0.3248, 0, 0.1485], ["Co", "2a", 0.498, 0, 0.5114], ["Co", "2a", 0.6811, 0, 0.8326], ["Co", "2a", 0.8239, 0, 0.1615], ["Co", "2a", 0.9968, 0, 0.4902], ["O", "2a", 0.0781, 0, 0.1501], ["O", "2a", 0.1257, 0, 0.6733], ["O", "2a", 0.2299, 0, 0.4815], ["O", "2a", 0.29, 0, 0.9799], ["O", "2a", 0.5393, 0, 0.6798], ["O", "2a", 0.5741, 0, 0.1852], ["O", "2a", 0.7141, 0, 0.9976], ["O", "2a", 0.7701, 0, 0.5111], ["O", "2a", 0.9049, 0, 0.3179], ["O", "2a", 0.9172, 0, 0.8346], ["O", "4b", 0.1631, 0.2419, 0.8324], ["O", "4b", 0.3282, 0.2265, 0.1681], ["O", "4b", 0.492, 0.2279, 0.4808]], "relaxed_in": "r²SCAN+U (U = 2.3 eV on Co)", "starting_structure": "a calculated one from the Materials Project"}, "values": {"band_gap_eV": 0.86, "gap_type": "indirect", "valence_top_at": "zone-boundary point k = (0.5, 0.5, 0)", "conduction_bottom_at": "Γ", "least_direct_gap_eV": 1.25, "least_direct_gap_at": "near k = (0.46, 0, −0.3)", "sizes_of_the_largest_moments_within_atomic_spheres_μB": {"Co": 2.92, "O": 0.2}}, "ground_state": {"method": "r²SCAN+U", "program": "dft", "energy_above_hull_meV_per_atom": 63, "band_gap_eV": 0.09, "magnetic_order": "ferrimagnetic", "kind_of_order_is_decided_in_this_method": false}, "notes_on_the_results": {"notes": ["Both edges belong to the majority spin.", "The remaining notes are on the crystal's structure and ground state.", "The crystal's relaxation began in space group C2/m with 28 atoms in the primitive cell, and didn't keep that symmetry.", "The magnetic order is undecided, since the lowest states are too close to rank with confidence.", "Against the structure on which the magnetic orders were first compared, the lowest one's relaxation shifts atoms by up to 0.15 Å."]}, "run_times": {"this_property": ["HSE06 single point with band energies, 3 runs (28 atoms, 30 k-points, spin-polarised): from 3.2 min (bands at 5 k-points) to 4.9 min (bands at 16 k-points) on 16 vCPUs (AMD EPYC), summing to 12 min.", "PBEsol+U single point, 8 runs (28 atoms, 9 k-points, spin-polarised): 18 to 25 s each on 4 vCPUs (AMD EPYC), summing to 3.0 min.", "PBEsol+U search for the lowest filling of the orbitals (28 atoms, 9 k-points, spin-polarised, light settings): 1.8 min on 4 vCPUs (AMD EPYC).", "Together these used 3.5 vCPU-hours."]}}